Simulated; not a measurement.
{"material": "KTa₀.₂₅Sb₀.₇₅O₃/YScO₃ on YScO₃(001)", "family": "junctions of perovskite oxides", "design": {"substrate": "YScO3", "face": "001", "first": "KTa0.25Sb0.75O3", "second": "YScO3"}, "junction": "KTa₀.₂₅Sb₀.₇₅O₃/YScO₃ on YScO₃(001)", "structure": "perovskite", "substrate": "YScO₃", "face": "(001)", "method": {"program": "dft", "version": "0.2.0 for most permittivities and relaxations of superlattices", "settings": "PAW at 520 eV. Each layer is relaxed in r²SCAN as a strained bulk crystal. Its band edges are those of a dielectric-dependent hybrid, which is PBE0 with its share of exact exchange set once to the inverse of the layer's electronic permittivity in r²SCAN. r²SCAN adds the shifts from a finer k-mesh and from spin–orbit coupling. The potentials at the atoms of an r²SCAN superlattice line up the two layers, whose middles are held while the interfaces relax, and the barriers are the mean of its two interfaces'."}, "check_against_measurements": {"summary": "The barrier for holes was compared with five measured junctions (Schafranek et al., 2011; Treske et al., 2015; Baniecki et al., 2017; Kim et al., 2019; Hoffmann et al., 2026), which are too few for a verdict. Two of the five are photoemission values that their authors think 0.3 and 0.4 eV too small, and two more junctions were left out since laboratories disagree. Its mean error was 0.58 eV in a value, more than the measured values' mean size of 0.34 eV, and 0.43 eV in a change between two junctions, which beats predicting no change (0.73 eV) only through one of the five. Two barriers calculated as 1.1 eV were measured as 0.16 and 0.30 eV, and one calculated as −0.54 eV as 0.15 eV. HSE06, which hadn't been chosen beforehand, did better on the same five, with 0.37 eV in a value and 0.16 eV in a change. The barrier for electrons did worse than predicting no change, with a mean error of 1.2 eV on six junctions, whose values were derived from valence offsets and gaps, or from tunnelling fits that their authors call underestimates (Kim et al., 2017 and 2019; Cho et al., 2021). Alloys and the gaps are unchecked.", "properties": {"barrier for holes": {"bar": "missed, with too few cases, an error in a change of 0.43 eV, against a bar of 0.35 and 0.73 for predicting no change, and an error in a value of 0.58 eV, against a bar of 0.17", "least_change_taken_as_resolved": "0.75 eV"}}, "failed": {"barrier for electrons": "an error in a change of 0.83 eV, against a bar of 0.13 and 0.27 for predicting no change"}}, "warnings": "An alloy is one small ordered cell, the interfaces are undoped, and the atoms don't vibrate. Whether a layer could be grown, or would relax its strain, separate or take another structure, is untested. Each bulk layer keeps a centre of inversion, so a ferroelectric is calculated unpolarised. The superlattice's free planes can polarise. In five junctions with a titanate, barring their moves in the plane changed the r²SCAN line-up by up to 0.05 eV. Relaxed in the DFT code's r²SCAN, eleven alloys' lattice constants lay from 0.1% below to 0.8% above the interpolated ones, so an alloy's strains can be out by that much. Two B cations in equal amounts are in rock-salt order, whose gap may be far from a random alloy's. The layers share an AO plane at one interface and a BO₂ plane at the other, and the barriers are the mean of the two. Those planes leave no charge even where the cations' valences differ, so any electron gas is left out.", "definitions": "The barrier for electrons is the second layer's conduction edge less the first's, and that for holes is the first's valence edge less the second's. Of the four methods, the last is the result, and the only one that the check against measurements speaks of. The substrate only sets the lattice in the plane. Strain is positive under tension, against a lattice that in an alloy is interpolated linearly between calculated ones.", "barriers_from_the_first_layer_into_the_second_eV": {"r²SCAN": {"electrons": 3.679, "holes": -0.44}, "HSE06": {"electrons": 4.089, "holes": -0.597}, "dielectric-dependent hybrid": {"electrons": 4.052, "holes": -0.67}, "that hybrid with spin–orbit coupling": {"electrons": 4.044, "holes": -0.675}}, "calculated_alignment": "staggered (type II)", "layers": [{"material": "KTa₀.₂₅Sb₀.₇₅O₃", "is_an_ordered_model_of_an_alloy": true, "strains_along_the_cell_vectors_in_the_plane_percent": [-0.75, -0.75], "principal_strains_in_the_plane_percent": [-0.75, -0.75], "strain_along_the_growth_percent": 0.13, "mean_bonds_A": {"Ta–O": 1.979, "Sb–O": 1.976}, "mean_B_O_B_angles_degrees": {"in the plane": 180.0, "across the plane": 180.0}, "electronic_permittivity_r2scan": 4.13, "share_of_exact_exchange": 0.242, "orbitals_of_the_edges_r2scan": {"valence": {"O 2p": 1.0}, "conduction": {"O 2s": 0.204, "O 2p": 0.223, "Ta 6s": 0.033, "Ta 5d": 0.006, "Sb 5s": 0.517, "K 4s": 0.012}}, "gap_eV": {"r²SCAN": 1.679, "HSE06": 2.68, "dielectric-dependent hybrid": 3.34, "that hybrid with spin–orbit coupling": 3.349}, "structure_before_relaxing_A": {"symbols": ["O", "O", "O", "O", "O", "O", "O", "O", "O", "O", "O", "O", "Ta", "Sb", "Sb", "Sb", "K", "K", "K", "K"], "cell": [[5.574, 0.0, 0.0], [0.0, 5.574, 0.0], [0.0, 0.0, 7.977852]], "positions": [[1.25415, 1.53285, -0.199452], [4.04115, 1.25415, 0.199452], [1.53285, 4.31985, -0.199452], [4.31985, 4.04115, 0.199452], [0.278692, 0.0, 1.994463], [2.508308, 2.787, 1.994463], [1.25415, 1.53285, 4.188378], [4.04115, 1.25415, 3.789474], [1.53285, 4.31985, 4.188378], [4.31985, 4.04115, 3.789474], [-0.278692, 0.0, 5.983389], [3.065692, 2.787, 5.983389], [0.0, 0.0, 0.0], [2.787, 2.787, 0.0], [0.0, 0.0, 3.988926], [2.787, 2.787, 3.988926], [2.787, 0.0, 1.994463], [0.0, 2.787, 1.994463], [2.787, 0.0, 5.983389], [0.0, 2.787, 5.983389]]}, "structure_after_relaxing_A": {"symbols": ["O", "O", "O", "O", "O", "O", "O", "O", "O", "O", "O", "O", "Ta", "Sb", "Sb", "Sb", "K", "K", "K", "K"], "cell": [[5.574, 0.0, 0.0], [0.0, 5.574, 0.0], [1e-05, -4.5e-05, 7.952548]], "positions": [[1.395076, 1.394991, 7.952548], [4.17897, 1.395072, -2.1e-05], [1.395041, 4.178884, 7.95257], [4.178934, 4.178964, 0.0], [-3.5e-05, 5e-06, 1.991507], [2.787026, 2.786977, 1.993023], [1.393557, 1.394363, 3.976256], [4.179615, 1.393524, 3.976298], [1.394396, 4.180431, 3.97625], [4.180454, 4.179592, 3.976293], [5.574046, -5e-05, 5.961041], [2.786984, 2.786978, 5.959525], [0.0, -0.0, -0.0], [2.787, 2.787, -0.0], [5e-06, -2.2e-05, 3.976274], [2.787005, 2.786978, 3.976274], [2.787017, -8e-06, 1.998363], [-2.7e-05, 2.786994, 1.998385], [2.786993, -3.7e-05, 5.954185], [3.8e-05, 2.786961, 5.954164]]}}, {"material": "YScO₃", "is_an_ordered_model_of_an_alloy": false, "strains_along_the_cell_vectors_in_the_plane_percent": [0.0, 0.0], "principal_strains_in_the_plane_percent": [0.0, 0.0], "strain_along_the_growth_percent": 0.3, "mean_bonds_A": {"Sc–O": 2.1}, "mean_B_O_B_angles_degrees": {"in the plane": 141.5, "across the plane": 136.8}, "electronic_permittivity_r2scan": 4.35, "share_of_exact_exchange": 0.23, "orbitals_of_the_edges_r2scan": {"valence": {"O 2p": 0.987, "Y 4d": 0.008}, "conduction": {"O 2p": 0.058, "Sc 3d": 0.831, "Y 4d": 0.11}}, "gap_eV": {"r²SCAN": 4.918, "HSE06": 6.171, "dielectric-dependent hybrid": 6.722, "that hybrid with spin–orbit coupling": 6.718}, "structure_before_relaxing_A": {"symbols": ["O", "O", "O", "O", "O", "O", "O", "O", "O", "O", "O", "O", "Sc", "Sc", "Sc", "Sc", "Y", "Y", "Y", "Y"], "cell": [[5.574, 0.0, 0.0], [0.0, 5.574, 0.0], [0.0, 0.0, 7.883]], "positions": [[1.25415, 1.53285, -0.197071], [4.04115, 1.25415, 0.197071], [1.53285, 4.31985, -0.197071], [4.31985, 4.04115, 0.197071], [0.278706, 0.0, 1.97075], [2.508294, 2.787, 1.97075], [1.25415, 1.53285, 4.138571], [4.04115, 1.25415, 3.744429], [1.53285, 4.31985, 4.138571], [4.31985, 4.04115, 3.744429], [-0.278706, 0.0, 5.91225], [3.065706, 2.787, 5.91225], [0.0, 0.0, 0.0], [2.787, 2.787, 0.0], [0.0, 0.0, 3.9415], [2.787, 2.787, 3.9415], [2.787, 0.0, 1.97075], [0.0, 2.787, 1.97075], [2.787, 0.0, 5.91225], [0.0, 2.787, 5.91225]]}, "structure_after_relaxing_A": {"symbols": ["O", "O", "O", "O", "O", "O", "O", "O", "O", "O", "O", "O", "Sc", "Sc", "Sc", "Sc", "Y", "Y", "Y", "Y"], "cell": [[5.574, 0.0, 0.0], [0.0, 5.574, 0.0], [0.0, 0.0, 7.906434]], "positions": [[1.086881, 1.703846, 7.373355], [3.873881, 1.083154, 0.53308], [1.700119, 4.490846, 7.373355], [4.487119, 3.870154, 0.53308], [0.717522, 0.310074, 1.976609], [2.069478, 3.097074, 1.976609], [1.086881, 1.703846, 4.486297], [3.873881, 1.083154, 3.420137], [1.700119, 4.490846, 4.486297], [4.487119, 3.870154, 3.420137], [4.856478, -0.310074, 5.929826], [3.504522, 2.476926, 5.929826], [0.0, 0.0, 0.0], [2.787, 2.787, 0.0], [-0.0, 0.0, 3.953217], [2.787, 2.787, 3.953217], [2.878202, -0.311174, 1.976609], [-0.091202, 2.475826, 1.976609], [2.695798, 0.311174, 5.929826], [0.091202, 3.098174, 5.929826]]}}], "superlattice": {"thicknesses_A": {"KTa₀.₂₅Sb₀.₇₅O₃": 21.9, "YScO₃": 25.7}, "atoms_held": [1, 3, 6, 8, 11, 14, 17, 20, 23, 26, 29, 31, 34, 36, 39, 42, 45, 48, 51, 53, 56, 59, 63, 66, 70, 73, 76, 79, 82, 85, 89, 92, 95, 98, 102, 105, 108, 111, 115, 118], "structure_before_relaxing_A": {"symbols": ["O", "O", "O", "O", "O", "O", "O", "O", "O", "O", "O", "O", "O", "O", "O", "O", "O", "O", "O", "O", "O", "O", "O", "O", "O", "O", "O", "O", "O", "O", "O", "O", "O", "Ta", "Ta", "Ta", "Sb", "Sb", "Sb", "Sb", "Sb", "Sb", "Sb", "Sb", "K", "K", "K", "K", "K", "K", "K", "K", "K", "K", "K", "O", "O", "O", "O", "O", "O", "O", "O", "O", "O", "O", "O", "O", "O", "O", "O", "O", "O", "O", "O", "O", "O", "O", "O", "O", "O", "O", "O", "O", "O", "O", "O", "O", "O", "O", "O", "O", "O", "O", "Sc", "Sc", "Sc", "Sc", "Sc", "Sc", "Sc", "Sc", "Sc", "Sc", "Sc", "Sc", "Sc", "Y", "Y", "Y", "Y", "Y", "Y", "Y", "Y", "Y", "Y", "Y", "Y", "Y"], "cell": [[5.574, 0.0, 0.0], [0.0, 5.574, 0.0], [2.8e-05, -0.000124, 47.565417]], "positions": [[1.395066, 1.395036, -0.0], [1.395076, 1.394991, 7.952548], [1.395086, 1.394946, 15.905096], [4.17898, 1.395027, 7.952527], [4.17899, 1.394982, 15.905075], [1.395031, 4.178929, 2.2e-05], [1.395041, 4.178884, 7.95257], [1.395051, 4.178839, 15.905118], [4.178944, 4.178919, 7.952548], [4.178954, 4.178874, 15.905096], [5.573965, 5e-06, 1.991507], [5.573975, 5.57396, 9.944055], [5.573985, 5.573915, 17.896603], [2.787026, 2.786977, 1.993023], [2.787036, 2.786932, 9.945571], [2.787046, 2.786887, 17.898119], [1.393557, 1.394363, 3.976256], [1.393567, 1.394318, 11.928804], [1.393577, 1.394273, 19.881352], [4.179615, 1.393524, 3.976298], [4.179625, 1.393479, 11.928846], [4.179635, 1.393434, 19.881394], [1.394396, 4.180431, 3.97625], [1.394406, 4.180386, 11.928798], [1.394416, 4.180341, 19.881346], [4.180454, 4.179592, 3.976293], [4.180464, 4.179547, 11.928841], [4.180474, 4.179502, 19.881389], [4.6e-05, 5.57395, 5.961041], [5.6e-05, 5.573905, 13.913589], [2.786984, 2.786978, 5.959525], [2.786994, 2.786933, 13.912073], [2.787004, 2.786888, 21.864621], [-0.0, -0.0, -0.0], [1e-05, 5.573955, 7.952548], [2e-05, 5.57391, 15.905096], [2.78701, 2.786955, 7.952548], [2.78702, 2.78691, 15.905096], [5e-06, 5.573978, 3.976274], [1.5e-05, 5.573933, 11.928822], [2.5e-05, 5.573888, 19.88137], [2.787005, 2.786978, 3.976274], [2.787015, 2.786933, 11.928822], [2.787025, 2.786888, 19.88137], [2.787017, 5.573992, 1.998363], [2.787027, 5.573947, 9.950911], [2.787037, 5.573902, 17.903459], [5.573973, 2.786994, 1.998385], [5.573983, 2.786949, 9.950933], [5.573993, 2.786904, 17.903481], [2.786993, 5.573963, 5.954185], [2.787003, 5.573918, 13.906733], [3.8e-05, 2.786961, 5.954164], [4.8e-05, 2.786916, 13.906712], [5.8e-05, 2.786871, 21.85926], [1.086908, 1.703722, 23.313036], [1.086908, 1.703722, 31.21947], [1.086909, 1.703722, 39.125904], [3.873908, 1.08303, 24.379195], [3.873908, 1.08303, 32.285629], [3.873908, 1.08303, 40.192063], [3.873881, 1.083154, 0.53308], [1.700146, 4.490722, 23.313036], [1.700146, 4.490722, 31.21947], [1.700146, 4.490722, 39.125904], [4.487147, 3.87003, 24.379195], [4.487146, 3.87003, 32.285629], [4.487146, 3.87003, 40.192063], [4.487119, 3.870154, 0.53308], [0.717549, 0.30995, 25.822724], [0.717549, 0.30995, 33.729158], [0.717549, 0.30995, 41.635592], [2.069506, 3.09695, 25.822724], [2.069506, 3.09695, 33.729158], [2.069506, 3.09695, 41.635592], [1.086908, 1.703722, 28.332412], [1.086908, 1.703722, 36.238846], [1.086909, 1.703722, 44.14528], [3.873908, 1.08303, 27.266252], [3.873908, 1.08303, 35.172686], [3.873908, 1.08303, 43.07912], [1.700146, 4.490722, 28.332412], [1.700146, 4.490722, 36.238846], [1.700146, 4.490722, 44.14528], [4.487146, 3.87003, 27.266252], [4.487147, 3.87003, 35.172686], [4.487146, 3.87003, 43.07912], [4.856506, 5.263802, 21.869507], [4.856506, 5.263802, 29.775941], [4.856506, 5.263802, 37.682375], [4.856506, 5.263802, 45.588809], [3.50455, 2.476802, 29.775941], [3.50455, 2.476802, 37.682375], [3.50455, 2.476802, 45.588809], [2.7e-05, 5.573876, 23.846115], [2.7e-05, 5.573876, 31.752549], [2.7e-05, 5.573876, 39.658983], [2.787028, 2.786876, 23.846115], [2.787027, 2.786876, 31.752549], [2.787028, 2.786876, 39.658983], [2.787, 2.787, -0.0], [2.7e-05, 5.573876, 27.799332], [2.7e-05, 5.573876, 35.705766], [2.7e-05, 5.573876, 43.6122], [2.787027, 2.786876, 27.799332], [2.787027, 2.786876, 35.705766], [2.787028, 2.786876, 43.6122], [2.87823, 5.262702, 25.822724], [2.87823, 5.262702, 33.729158], [2.87823, 5.262702, 41.635592], [5.482826, 2.475702, 25.822724], [5.482826, 2.475702, 33.729158], [5.482826, 2.475702, 41.635592], [2.695825, 0.31105, 21.869507], [2.695825, 0.31105, 29.775941], [2.695825, 0.31105, 37.682375], [2.695825, 0.31105, 45.588809], [0.091229, 3.09805, 29.775941], [0.091229, 3.09805, 37.682375], [0.091229, 3.09805, 45.588809]]}, "structure_after_relaxing_A": {"symbols": ["O", "O", "O", "O", "O", "O", "O", "O", "O", "O", "O", "O", "O", "O", "O", "O", "O", "O", "O", "O", "O", "O", "O", "O", "O", "O", "O", "O", "O", "O", "O", "O", "O", "Ta", "Ta", "Ta", "Sb", "Sb", "Sb", "Sb", "Sb", "Sb", "Sb", "Sb", "K", "K", "K", "K", "K", "K", "K", "K", "K", "K", "K", "O", "O", "O", "O", "O", "O", "O", "O", "O", "O", "O", "O", "O", "O", "O", "O", "O", "O", "O", "O", "O", "O", "O", "O", "O", "O", "O", "O", "O", "O", "O", "O", "O", "O", "O", "O", "O", "O", "O", "Sc", "Sc", "Sc", "Sc", "Sc", "Sc", "Sc", "Sc", "Sc", "Sc", "Sc", "Sc", "Sc", "Y", "Y", "Y", "Y", "Y", "Y", "Y", "Y", "Y", "Y", "Y", "Y", "Y"], "cell": [[5.574, 0.0, 0.0], [0.0, 5.574, 0.0], [2.8e-05, -0.000124, 47.565417]], "positions": [[1.100578, 1.531392, -0.51253], [1.395076, 1.394991, 7.952548], [1.391963, 1.391968, 15.865055], [4.17898, 1.395027, 7.952527], [4.171431, 1.393794, 15.940851], [1.566511, 4.428993, -0.529614], [1.395041, 4.178884, 7.95257], [1.384347, 4.172922, 15.862859], [4.178944, 4.178919, 7.952548], [4.172054, 4.17705, 15.938337], [5.68368, 0.005317, 1.960085], [5.573975, 5.57396, 9.944055], [5.690889, 5.580955, 17.893812], [2.697833, 2.78635, 2.04135], [2.787036, 2.786932, 9.945571], [2.617423, 2.805453, 17.895642], [1.396557, 1.363429, 4.042324], [1.393567, 1.394318, 11.928804], [1.332149, 1.46462, 20.113559], [4.191695, 1.373991, 3.959285], [4.179625, 1.393479, 11.928846], [4.014304, 1.251829, 19.70856], [1.377812, 4.167122, 4.041061], [1.394406, 4.180386, 11.928798], [1.601692, 4.411997, 20.161629], [4.188262, 4.178241, 3.957453], [4.180464, 4.179547, 11.928841], [4.333337, 4.052004, 19.648659], [-0.018886, 5.567915, 5.982725], [5.6e-05, 5.573905, 13.913589], [2.813686, 2.781175, 5.959549], [2.786994, 2.786933, 13.912073], [3.07717, 2.661107, 21.759452], [-0.101482, -0.006951, -0.001497], [1e-05, 5.573955, 7.952548], [0.009739, 5.569293, 15.899305], [2.78701, 2.786955, 7.952548], [2.777348, 2.785907, 15.894611], [0.00693, 5.560291, 3.994853], [1.5e-05, 5.573933, 11.928822], [-0.037, 5.590133, 19.883087], [2.781701, 2.77332, 3.976109], [2.787015, 2.786933, 11.928822], [2.820878, 2.833883, 19.861407], [2.768081, 5.532945, 2.071283], [2.787027, 5.573947, 9.950911], [2.775089, 5.562043, 17.858036], [5.584898, 2.74009, 2.069256], [5.573983, 2.786949, 9.950933], [5.56536, 2.747062, 17.84925], [2.791146, 5.566188, 5.962437], [2.787003, 5.573918, 13.906733], [-0.001149, 2.779679, 5.962167], [4.8e-05, 2.786916, 13.906712], [0.042017, 2.931865, 21.923205], [1.325473, 1.559879, 23.497199], [1.086908, 1.703722, 31.21947], [1.085818, 1.710578, 39.125848], [3.996696, 1.11123, 24.193649], [3.873908, 1.08303, 32.285629], [3.881954, 1.101091, 40.195708], [3.875262, 0.995773, 0.04965], [1.928934, 4.604236, 23.481453], [1.700146, 4.490722, 31.21947], [1.695617, 4.495901, 39.123383], [4.530612, 3.911977, 24.44624], [4.487146, 3.87003, 32.285629], [4.472713, 3.892421, 40.207399], [4.582144, 3.8465, 0.047203], [0.743619, 0.285737, 25.860217], [0.717549, 0.30995, 33.729158], [0.731195, 0.325361, 41.617246], [2.113632, 3.120513, 25.846021], [2.069506, 3.09695, 33.729158], [2.058634, 3.109436, 41.619778], [1.131178, 1.69123, 28.338874], [1.086908, 1.703722, 36.238846], [1.083412, 1.707262, 44.143363], [3.924981, 1.108627, 27.183178], [3.873908, 1.08303, 35.172686], [3.881752, 1.083727, 43.075682], [1.706675, 4.471978, 28.372148], [1.700146, 4.490722, 36.238846], [1.72725, 4.516149, 44.114318], [4.545288, 3.850584, 27.310964], [4.487147, 3.87003, 35.172686], [4.510301, 3.861574, 43.10854], [5.102354, 5.565436, 21.783017], [4.856218, 5.273062, 29.781592], [4.856506, 5.263802, 37.682375], [4.959487, 5.342279, 45.556455], [3.523665, 2.467732, 29.780655], [3.50455, 2.476802, 37.682375], [3.415215, 2.52735, 45.534184], [0.142435, 5.530435, 23.891716], [2.7e-05, 5.573876, 31.752549], [-0.000675, 5.582693, 39.646197], [2.800458, 2.828112, 23.906021], [2.787027, 2.786876, 31.752549], [2.783207, 2.79511, 39.65022], [2.830153, 2.821631, 0.009483], [0.023165, 5.572046, 27.806206], [2.7e-05, 5.573876, 35.705766], [0.0376, 5.57772, 43.565451], [2.826904, 2.804583, 27.808399], [2.787027, 2.786876, 35.705766], [2.762731, 2.793852, 43.585561], [2.931303, 5.30291, 25.726575], [2.87823, 5.262702, 33.729158], [2.88714, 5.269928, 41.628921], [5.531609, 2.471694, 25.833968], [5.482826, 2.475702, 33.729158], [5.471897, 2.482531, 41.625563], [2.785726, 0.384171, 22.040598], [2.692241, 0.312984, 29.786353], [2.695825, 0.31105, 37.682375], [2.702073, 0.333227, 45.584529], [0.109359, 3.104229, 29.754708], [0.091229, 3.09805, 37.682375], [0.025794, 3.083548, 45.575904]]}}, "run_times": ["r²SCAN relaxation of a strained layer in the DFT code, 4 runs (20 atoms): 25 to 72 s each on 16 vCPUs (AMD EPYC, Intel Xeon).", "r²SCAN bands and permittivity of a strained layer in the DFT code (20 atoms): 529 s on 16 vCPUs (Intel Xeon).", "r²SCAN, HSE06, dielectric-dependent hybrid and spin–orbit levels of a strained layer in the DFT code, 2 runs (20 atoms): 180 to 239 s each on 16 vCPUs (AMD EPYC, Intel Xeon).", "r²SCAN bands and permittivity of a strained layer in the DFT code (20 atoms): 109 s on 16 vCPUs (AMD EPYC).", "r²SCAN relaxation of the superlattice (120 atoms): 372 s on 16 vCPUs (Intel Xeon)."]}